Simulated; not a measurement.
{"series": "O in place of the N on the dangling bonds in a stack of HfO₂ on GaN(0001)", "what_changes": "the site", "about": "These values are gathered from the members' own records, and the series may have further members that aren't given here. A pair of members is compared in the methods that have both. The methods disagree on it if two put it in opposite orders, each by more than any stated margin, and it's otherwise too close to tell if one is within that margin. Signs are counted likewise. A percentage is null where the mean size is within the margin. Agreement between methods doesn't show that they're right.", "quantities": [{"quantity": "the energy that passivation takes up, in eV, with atoms exchanged with their elements and the Fermi level at mid-gap in GaN", "methods_and_checks": ["Plane-wave PAW DFT, with waves that fade out about a cutoff of 510 eV and end at 561, the one k-point (¼, ¼, ¼) and 0.01 eV of Gaussian smearing. The meta-GGA r²SCAN and the screened hybrid HSE06 each relaxed all the atoms, at a fixed lattice. The learned potential PET-MAD proposed the forms. Each defect is in its lowest held charge, and a group such as OH is whole unless a note says otherwise. A layer's band edges are calculated apart, in the same functional on a k-mesh, and lined up by the potential at its inner atoms. They are the bulk material's, and lack a thin layer's confinement, though a monolayer's are those of the lone sheet. A crystal's have r²SCAN's shift from spin–orbit coupling, which nothing else has, and a glass's lie in the tails of its bands. Against 10 measured activation energies of H₂'s reaction with dangling bonds and of the H's loss, with zero-point terms, HSE06 was 0.35 eV off on average (16% of their size). That missed our marks, but beat predicting no change between like cases. The others' mean misses were: HISS 0.36 eV (17%), r²SCAN 0.39 eV (18%). At the Si and Ge of a channel, its barriers counted from H₂ in the gas were on average 0.33 eV too low (21%), and its energies to free an H atom 0.48 eV too high (18%). Some of the measured barriers count from H₂ dissolved in the oxide, which could move that first error by 0.1 eV (6%) either way. Those are all in Si, SiGe, SiC or SiO₂, and no other material's, passivant's or step's energy was checked. r²SCAN's anharmonic X–H stretches were on average 2.6% from 12 measured ones, some of them on free surfaces. That failed our check, as it did no better between like cases than predicting no change. Against 10 measured levels of dangling bonds at Si and SiC under SiO₂, HSE06 was 0.58 eV off on average (28% of the gap). That failed our check, as it did no better between like cases than predicting no change. On Si its +1/0 levels were on average 0.31 eV too low (28%), and its 0/−1 levels 0.13 eV too high (12%). On SiC those of a C adatom over a second-layer C, which may not be the measured centre, were 2.01 eV too high (62%). On the hollow site, which was tried afterwards, its +1/0 level was 0.43 eV too low (13%), and its 0/−1 level 0.92 eV too high (28%). Against 46 measured levels of main-group defects in bulk crystals, placed in the middle of such stacks' channels, HSE06 gave a value for 43, and was 0.13 eV off on average (7% of the gap). That missed our marks, but beat predicting no change between like cases. Against 24 measured levels of transition metals placed likewise, HSE06 was 0.18 eV off on average (13% of the gap). That passed our check. Against 9 measured levels in insulators, which are less surely assigned, HSE06 gave a value for 7, and was 0.54 eV off on average (8% of the insulator's calculated gap), mostly too low. That missed our marks, but beat predicting no change between like cases. Against 36 measured valence offsets at insulators, HSE06 was 0.73 eV off on average (36% of their size), mostly too low. That missed our marks, but beat predicting no change between like cases. HSE06's isotropic hyperfine couplings were a median of 22% from 9 measured ones. That missed our marks, but beat predicting no change between like cases. For HfO₂ on GaN(0001), the HSE06 barrier for holes from GaN into amorphous HfO₂, at its (0001) face, is 0.45 eV (75%) over the median of 5 laboratories' measurements, which span 1.1 eV. For HfO₂ on GaN(0001), the HSE06 barrier for holes from GaN into amorphous HfO₂, at its (000-1) face, is 0.71 eV (51%) under one laboratory's measurement."], "members": [{"member": "a dangling bond on N, backed by three Ga, at H167, 1.2 Å into the GaN from interface 2, the N face, (000-1), of GaN under HfO₂", "note": "At mid-gap HSE06 has the charge −1 when bare, and 0 with the passivant.", "HSE06": -3.65, "HISS": -3.79, "r²SCAN": -3.48}, {"member": "a dangling bond on N, backed by three Ga, at H168, 1.3 Å into the GaN from interface 2, the N face, (000-1), of GaN under HfO₂", "note": "At mid-gap HSE06 has the charge −1 when bare, and 0 with the passivant.", "HSE06": -3.93, "HISS": -4.05, "r²SCAN": -3.76}], "agreement": {"margin": 0.05, "all methods": {"on_each_member's_sign": {"agree": 2, "disagree": 0}, "on_each_pair's_order": {"agree": 1, "disagree": 0}}, "HISS against HSE06": {"on_each_member's_sign": {"agree": 2, "disagree": 0}, "on_each_pair's_order": {"agree": 1, "disagree": 0}, "mean_difference": -0.13, "mean_absolute_difference_as_percent_of_the_mean_size": 3.4, "mean_absolute_difference_in_changes_between_members_as_percent_of_their_mean_size": 7.1}, "r²SCAN against HSE06": {"on_each_member's_sign": {"agree": 2, "disagree": 0}, "on_each_pair's_order": {"agree": 1, "disagree": 0}, "mean_difference": 0.17, "mean_absolute_difference_as_percent_of_the_mean_size": 4.5, "mean_absolute_difference_in_changes_between_members_as_percent_of_their_mean_size": 0.0}}}]}